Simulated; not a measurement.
{"formula": "AlI3", "space_group": "P2_1/c", "property": "the formation energy and the cohesive energy", "method": {"name": "the RPA on formation and cohesion, starting from the crystal as relaxed in r²SCAN+rVV10", "program": "VASP 6.6.1", "as_run": ["VASP calculated the energy by the RPA, with exact exchange, on r²SCAN's orbitals, for the structure that r²SCAN+rVV10 relaxed, and moved no atom."], "by_quantity": ["formation energy, cohesive energy: RPA"], "in_general": "Exact exchange plus correlation in the random-phase approximation (RPA), on r²SCAN's orbitals, for the relaxed crystal, its elements and most free atoms, without vibrations. It takes metals and magnets. In our tests it missed 41 measured formation enthalpies by 0.05 eV per atom on average, and r²SCAN by 0.07. Twelve light insulators' cohesive energies were 0.1 to 0.4 eV per atom below the measurements in Goldzak et al. (2022). VASP gives the exchange and correlation energies. In a second check, our DFT code repeats them for the crystal and most elements, but no free atom. Our own scripts combine and extrapolate runs with several cutoffs, k-meshes, boxes and frozen cores.", "caveats": ["The error is judged from the changes with the k-mesh and from tests against a second program. The cohesive energy's error also has an allowance for the free atoms, which is largest, and partly a guess, for an open d shell. Both errors leave out the RPA's own error.", "The RPA's orbitals, r²SCAN's and not PBEsol's, were chosen here partly because they matched measured energies and volumes slightly better, in tests that may have included this crystal."]}, "notes": ["VASP calculated the energy by the RPA, with exact exchange, on r²SCAN's orbitals, for the structure that r²SCAN+rVV10 relaxed, and moved no atom.", "The error is judged from the changes with the k-mesh and from tests against a second program. The cohesive energy's error also has an allowance for the free atoms, which is largest, and partly a guess, for an open d shell. Both errors leave out the RPA's own error. Between two forms of one formula the elements cancel, which usually leaves an error of 0.01 to 0.025 eV per atom. The calculations went as far as 12 k-points for AlI₃, with reduced cutoffs on the finest mesh."], "values": {"formation_energy_by_the_RPA_in_eV_per_atom": -0.83, "cohesive_energy_by_the_RPA_in_eV_per_atom": 2.52}, "structure": {"cell": {"a": 9.568, "b": 6.048, "c": 11.899, "beta": 107.98}, "sites": [["Al", "4e", 0.1952, 0.0017, 0.0484], ["I", "4e", 0.0008, 0.7299, 0.3817], ["I", "4e", 0.3291, 0.2468, 0.4526], ["I", "4e", 0.3314, 0.7479, 0.7108]], "relaxed_in": "r²SCAN+rVV10", "starting_structure": "a measured one from the Crystallography Open Database"}, "notes_on_the_results": {"notes": ["Formation energy by the RPA: −0.83 ± 0.03 eV per atom, from fcc Al (space group Fm-3m) and solid I₂ (space group Cmce), whose energies were found beforehand. Solid Al and I are as r²SCAN+rVV10 relaxed them.", "r²SCAN+rVV10 itself gives a formation energy of −0.736 eV per atom.", "Cohesive energy by the RPA: 2.52 ± 0.05 eV per atom, from free atoms, without zero-point motion. For comparison, it gives 3.22 for fcc Al and 1.18 for solid I₂, in eV per atom.", "r²SCAN+rVV10 itself gives a cohesive energy of 2.76 eV per atom. On the same structure as the RPA, exact exchange alone gives 1.6 eV per atom. All of these leave out spin–orbit coupling, which lowers a free atom of I, whose shell is open. That alone would make a measured cohesive energy lower, by up to about 0.24 eV per atom.", "The exact exchange has a correction for the frozen outer core of Al and I, from separate runs with and without those shells in the valence."], "on_the_method": {"uncertainty_of_the_calculation": {"formation energy": "0.03 eV per atom", "cohesive energy": "0.05 eV per atom"}}}, "run_times": {"this_calculation": ["Choice of k-meshes: 3 s on 4 vCPUs (AMD EPYC).", "VASP, r²SCAN ground state, 4 runs (16 atoms): from 23 s (2 k-points) to 3.5 min (6×6×6 k-mesh) on 16 vCPUs (AMD EPYC), summing to 5.6 min.", "VASP, RPA@r²SCAN total energy with its ground state (16 atoms, 2 k-points, 400 eV cutoff, all bands, 267 eV response cutoff): 2.8 h on 32 vCPUs (AMD EPYC).", "VASP, EXX@r²SCAN energy with its ground state, 2 runs (16 atoms, 2 k-points): 45 s to 39 min each on 16 vCPUs (AMD EPYC).", "VASP, RPA@r²SCAN total energy at reduced cutoffs with its ground state, 3 runs (16 atoms, 320 eV cutoff, bands to 220 eV, 150 eV response cutoff): from 9.5 min (2 k-points) to 4.0 h (12 k-points) on 32 vCPUs (AMD EPYC), summing to 5.0 h.", "Together these used 261 vCPU-hours."]}}